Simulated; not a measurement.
{"formula": "VPd2Ag", "space_group": "P4/mmm", "property": "magnetic moments under pressure", "method": {"name": "r²SCAN, from cells of slightly less and more volume with the shape and atoms relaxed, at 0 K", "program": "dft", "known_error": "In our tests of r²SCAN on three strongly magnetic metals, the net moment's fall with pressure was within 12% of the measured one in two of them, but three times too small in YFe₂, and in 29 crystals whose d ln m/d ln V was 1 or more, another meta-GGA found no magnetic order in half, and typically differed by a factor of two in the rest."}, "notes": ["The remaining notes are on the crystal's structure and ground state.", "r²SCAN can give a metal moments that are too large, or that the real one lacks, and can choose the wrong order."], "caution": "The crystal's structure or ground state is in some doubt; see the notes after the results.", "values": {"log_moment_slope_with_log_volume": 1.74, "hydrostatic_bulk_modulus_GPa": 144}, "structure": {"cell": {"a": 2.811, "c": 7.733}, "sites": [["V", "1a", 0, 0, 0], ["Pd", "2h", 0.5, 0.5, 0.2306], ["Ag", "1b", 0, 0, 0.5]], "relaxed_in": "r²SCAN", "starting_structure": "a calculated one from the Alexandria database"}, "ground_state": {"method": "r²SCAN", "program": "dft", "energy_above_hull_meV_per_atom": 37, "magnetic_order": "antiferromagnetic"}, "notes_on_the_results": {"notes": ["With 2% less and more volume (steps of 0.02 in ln V), and the shape and atoms relaxed, in the same magnetic order, the pressure changes by +3.04 and −2.72 GPa, which is a bulk modulus of 144 GPa. Each 1% of volume changes a by 0.35% and c by 0.30%.", "The integral of the spin density's size, which is 0.53 μB per atom, changes by −3.62% when squeezed and by +3.32% when stretched, so d ln m/d ln V is 1.74.", "The remaining notes are on the crystal's structure and ground state.", "In its magnetic order, a distortion strains the crystal by up to 0.4%, which is averaged out in the structure that is given."]}, "run_times": {"this_property": ["r²SCAN relaxation in a fixed cell, 8 runs (16 atoms, 360 k-points, spin-polarised): from 38 s (1 step) to 2.5 min (3 steps) on 16 vCPUs, summing to 12 min."]}}